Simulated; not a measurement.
{"formula": "Ge2VO6", "space_group": "C2/c", "property": "phonon spectrum", "method": {"name": "harmonic phonons by finite displacements in r²SCAN+U", "program": "Our DFT code for the forces and phonopy 4.13 for the interpolation, with our own scripts for the force constants and sums", "known_error": "In our tests of r²SCAN, 11 of 136 crystals with a measured structure had an imaginary mode, and in 7 crystals whose lowest mode was at 20i to 73i cm⁻¹, VASP's lay within 9 cm⁻¹ of it."}, "notes": ["The force constants are from frozen waves at 6 distinct wavevectors, on a superlattice that is at least 11 Å across.", "The LO–TO splitting is from Born charges and ε∞ found by perturbation theory in our DFT code with PBEsol+U, on the crystal as relaxed in PBEsol+U, with a U of 2.4 eV on V, so the longitudinal modes and the highest frequency are less sure than the rest.", "The optical frequencies at Γ are without the shift of the longitudinal modes.", "The zone's boundary is listed only where a wave doubles the cell.", "The dispersion's lines are in the reciprocal axes of the conventional cell, and run from Γ up to the wave that doubles the primitive cell. A point with * is interpolated, which is least sure for the lowest branches, and can make a real mode imaginary. At ζ = 0 the longitudinal modes have their shift for that direction. A mode with * that lies below the lowest calculated one may be the interpolation's own error.", "A negative frequency is an imaginary one.", "Wavevectors q are in the reciprocal axes of the conventional cell.", "The remaining notes are on the crystal's structure and ground state.", "r²SCAN+U can choose the wrong magnetic order, or give one to a crystal that really has none.", "A U can give moments to a compound with one d electron that really has none, as it does the metal SrVO₃, and VO₂, whose ions really pair."], "caution": "Some of these results are doubtful; see the notes after them.", "structure": {"cell": {"a": 9.955, "b": 8.81, "c": 5.516, "beta": 110.53}, "sites": [["Ge", "8f", 0.2036, 0.088, 0.2658], ["V", "4e", 0, 0.3989, 0.25], ["O", "8f", 0.1067, 0.4307, 0.6153], ["O", "8f", 0.1327, 0.0221, 0.9511], ["O", "8f", 0.1455, 0.2762, 0.2422]], "relaxed_in": "r²SCAN+U (U = 1 eV on V)", "starting_structure": "a calculated one from the Alexandria database"}, "values": {"has_imaginary_modes": true, "most_imaginary_frequency_cm-1": -51, "most_imaginary_at": "q = (1, 0, 0)", "highest_frequency_cm-1": 992, "optical_frequencies_at_gamma_cm-1": [74, 85, 99, 109, 131, 133, 165, 165, 182, 193, 196, 199, 217, 225, 242, 243, 249, 252, 265, 297, 309, 312, 317, 319, 343, 369, 398, 411, 423, 433, 464, 492, 509, 523, 524, 550, 553, 553, 557, 662, 672, 726, 747, 780, 805, 826, 883, 889, 902, 978, 984], "highest_longitudinal_frequency_at_gamma_cm-1": 991, "frequencies_at_zone_boundary_cm-1": {"q = (1, 0, 0)": [-51, 29, 46, 84, 89, 101, 113, 136, 149, 176, 179, 185, 197, 205, 222, 229, 231, 236, 237, 241, 269, 274, 286, 313, 317, 324, 327, 339, 354, 379, 424, 433, 434, 465, 485, 490, 512, 547, 551, 553, 569, 573, 662, 697, 733, 762, 815, 825, 856, 892, 892, 938, 980, 989], "q = (1/2, 1/2, 0)": [14, 51, 76, 79, 85, 88, 99, 145, 145, 160, 162, 174, 186, 204, 218, 220, 227, 234, 251, 265, 268, 277, 284, 293, 306, 313, 328, 335, 378, 384, 421, 432, 446, 463, 490, 508, 518, 530, 548, 557, 561, 572, 667, 723, 730, 756, 764, 834, 874, 890, 899, 915, 983, 988], "q = (1/2, 1/2, 1/2)": [28, 78, 80, 102, 110, 127, 144, 146, 154, 173, 188, 190, 202, 203, 212, 223, 226, 230, 234, 238, 249, 283, 284, 297, 305, 316, 344, 357, 364, 405, 433, 433, 448, 459, 502, 513, 522, 528, 535, 553, 560, 564, 672, 675, 738, 760, 776, 791, 851, 858, 959, 963, 973, 974], "q = (1, 0, 1/2)": [55, 55, 97, 97, 127, 127, 151, 151, 171, 171, 188, 188, 207, 207, 221, 221, 225, 225, 245, 245, 271, 271, 304, 304, 311, 311, 349, 349, 352, 352, 444, 444, 460, 460, 490, 490, 518, 518, 540, 540, 571, 571, 678, 678, 762, 762, 782, 782, 860, 860, 965, 965, 970, 970], "q = (0, 0, 1/2)": [72, 72, 104, 104, 116, 116, 145, 145, 160, 160, 180, 180, 193, 193, 214, 214, 225, 225, 236, 236, 278, 278, 284, 284, 305, 305, 351, 351, 405, 405, 427, 427, 446, 446, 512, 512, 522, 522, 552, 552, 558, 558, 683, 683, 738, 738, 782, 782, 849, 849, 958, 958, 976, 976]}, "dispersion_cm-1": {"(ζ, 0, 0)": {"ζ = 0": [0, 0, 0, 75, 85, 99, 126, 131, 133, 165, 165, 182, 193, 196, 201, 225, 242, 243, 244, 249, 256, 265, 297, 309, 312, 317, 319, 343, 369, 398, 411, 423, 441, 464, 509, 523, 524, 528, 550, 553, 553, 557, 672, 726, 747, 766, 780, 826, 868, 883, 892, 902, 978, 984], "ζ = 1/2*": [47, 47, 57, 75, 92, 99, 107, 133, 136, 152, 161, 193, 202, 209, 211, 221, 232, 241, 244, 248, 258, 284, 293, 297, 300, 325, 326, 339, 360, 394, 420, 425, 448, 463, 499, 501, 518, 538, 545, 551, 562, 569, 665, 716, 730, 770, 797, 830, 859, 889, 893, 922, 978, 987], "ζ = 1": [-51, 29, 46, 84, 89, 101, 113, 136, 149, 176, 179, 185, 197, 205, 222, 229, 231, 236, 237, 241, 269, 274, 286, 313, 317, 324, 327, 339, 354, 379, 424, 433, 434, 465, 485, 490, 512, 547, 551, 553, 569, 573, 662, 697, 733, 762, 815, 825, 856, 892, 892, 938, 980, 989]}, "(0, ζ, 0)": {"ζ = 0": [0, 0, 0, 74, 85, 99, 109, 131, 133, 165, 167, 182, 196, 199, 199, 217, 225, 242, 243, 249, 252, 266, 297, 312, 317, 319, 327, 343, 369, 398, 423, 429, 433, 464, 492, 509, 524, 550, 553, 553, 555, 590, 662, 677, 726, 747, 780, 805, 883, 889, 902, 915, 984, 991], "ζ = 1/2*": [-44, 13, 67, 75, 88, 96, 112, 139, 157, 157, 167, 190, 193, 198, 203, 221, 221, 237, 244, 253, 262, 276, 294, 302, 309, 323, 325, 339, 375, 379, 416, 436, 444, 454, 489, 510, 513, 546, 551, 555, 562, 588, 669, 678, 730, 765, 768, 836, 867, 891, 895, 924, 982, 991], "ζ = 3/4*": [-56, 21, 59, 89, 91, 97, 106, 138, 165, 171, 171, 182, 200, 203, 204, 221, 229, 230, 244, 255, 272, 276, 290, 307, 308, 327, 328, 333, 360, 380, 421, 431, 442, 462, 482, 500, 511, 547, 552, 552, 565, 580, 664, 691, 733, 762, 792, 846, 851, 892, 893, 933, 980, 990], "ζ = 1": [-51, 29, 46, 84, 89, 101, 113, 136, 149, 176, 179, 185, 197, 205, 222, 229, 231, 236, 237, 241, 269, 274, 286, 313, 317, 324, 327, 339, 354, 379, 424, 433, 434, 465, 485, 490, 512, 547, 551, 553, 569, 573, 662, 697, 733, 762, 815, 825, 856, 892, 892, 938, 980, 989]}, "(0, 0, ζ)": {"ζ = 0": [0, 0, 0, 77, 85, 99, 122, 131, 133, 165, 165, 182, 193, 196, 201, 225, 227, 242, 243, 249, 265, 269, 297, 309, 312, 317, 343, 369, 371, 398, 411, 423, 448, 464, 509, 510, 523, 524, 553, 553, 557, 565, 672, 697, 726, 747, 780, 807, 826, 883, 902, 953, 978, 984], "ζ = 1/4*": [43, 59, 82, 98, 98, 126, 128, 142, 145, 150, 166, 183, 187, 203, 209, 212, 224, 232, 238, 248, 273, 274, 289, 296, 308, 321, 340, 357, 390, 404, 424, 424, 452, 453, 503, 515, 515, 531, 546, 548, 560, 568, 675, 693, 730, 745, 779, 794, 833, 872, 921, 963, 976, 981], "ζ = 1/2": [72, 72, 104, 104, 116, 116, 145, 145, 160, 160, 180, 180, 193, 193, 214, 214, 225, 225, 236, 236, 278, 278, 284, 284, 305, 305, 351, 351, 405, 405, 427, 427, 446, 446, 512, 512, 522, 522, 552, 552, 558, 558, 683, 683, 738, 738, 782, 782, 849, 849, 958, 958, 976, 976]}}, "density_of_states": {"bin_width_cm-1": 50, "percent_of_modes": [2, 6, 7, 9, 12, 7, 8, 4, 6, 4, 8, 6, 0, 3, 3, 4, 2, 3, 2, 5], "percent_imaginary": 0.2}, "mean_frequency_cm-1": null, "zero_point_energy_meV_per_atom": null, "vibrational_entropy_J_per_K_mol_atoms": null, "isochoric_heat_capacity_J_per_K_mol_atoms": null}, "ground_state": {"method": "r²SCAN+U", "program": "our DFT code", "energy_above_hull_meV_per_atom": 97, "magnetic_order": "ferromagnetic"}, "notes_on_the_results": {"notes": ["There are imaginary modes at 1 of the 6 wavevectors that were calculated. The lowest calculated mode is 51i cm⁻¹ at the zone-boundary point q = (1, 0, 0). It has 50% of its kinetic energy on O, 29% on V and 21% on Ge. O moves furthest. So the crystal would distort at 0 K, unless zero-point motion prevents it. Heat can make such a structure stable, which harmonic phonons can't show.", "The sums over the modes don't count as values, since they need every mode to be real. With every imaginary mode, which is 0.2% of all, taken as a real one of the same size, the sums over the zone give a mean frequency of 416 cm⁻¹, a zero-point energy of 77.3 meV per atom, and at 298 K an entropy of 18.3 and a heat capacity of 17.7 J/(K·mol of atoms). The lowest gap in the spectrum runs from 590 to 658 cm⁻¹.", "The forces are those of its calculated ferromagnetic order at 0 K.", "The remaining notes are on the crystal's structure and ground state.", "The crystal lies 97 meV per atom above another structure of this formula, one from our own calculations in space group P4_2/mnm."]}, "run_times": {"this_property": ["Our DFT code, r²SCAN+U single point, 125 runs (spin-polarised): from 34 s (18 atoms, 128 k-points) to 3.1 min (36 atoms, 64 k-points) on 16 vCPUs (AMD EPYC), summing to 3.0 h.", "Our DFT code, PBEsol+U single point, 5 runs (18 atoms, spin-polarised): from 7 s (30 k-points, light settings) to 43 s (175 k-points) on 4 vCPUs, summing to 83 s.", "Our DFT code, PBEsol+U search for the lowest filling of the orbitals, 2 runs (18 atoms, 12 k-points, spin-polarised, light settings): 12 to 45 s each on 4 vCPUs (Intel Xeon).", "Our DFT code, PBEsol+U relaxation (18 atoms, 36 k-points, spin-polarised, 7 steps): 22 s on 4 vCPUs (Intel Xeon 6975P-C).", "Our DFT code, PBEsol+U single point with band energies (18 atoms, 175 k-points, bands at 107 k-points, spin-polarised): 3 s on one H100 GPU.", "Our DFT code, PBEsol+U single point with band energies, 2 runs (18 atoms, 175 k-points, spin-polarised): 22 s (bands at 17 k-points) and 61 s (bands at 30 k-points) on 4 vCPUs.", "Our DFT code, PBEsol+U DFPT permittivity and Born charges with their ground state (18 atoms, 120 k-points, 480-point k-mesh for the field's response in a reduced basis, spin-polarised): 6.3 min on 16 vCPUs (AMD EPYC).", "phonopy, phonon spectrum and thermal properties from given force constants (18 atoms): 7 s on 4 vCPUs (AMD EPYC).", "phonopy, phonon density of states from given force constants (18 atoms): 4 s on 4 vCPUs (AMD EPYC).", "phonopy, phonon dispersion from given force constants (18 atoms): 2 s on 4 vCPUs (AMD EPYC).", "Together these used 50 vCPU-hours and 3 s of an H100."]}}